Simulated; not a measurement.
{"fragment": "CH2CHCH2O", "formula": "C3H5O", "face": "Cu(111)", "about": "Part of a network of reactions for the thermal atomic layer deposition of Cu on itself. The slab was cut from the crystal at rev-vdW-DF2's lattice (a = 3.608 Å), and is 6.2 Å thick, with its lowest 50% of atoms held. In rev-vdW-DF2's tests of this slab with Cl, CO and an adatom, a finer k-mesh than the energies' moved an energy of adsorption by up to 0.02 eV (1.4%), a wider cell (where the site was the same) by 0.03 eV (2.2%), and more held layers by 0.04 eV (3.0%), where the percentages are of those energies' mean size.", "method": "Plane-wave PAW DFT. rev-vdW-DF2 made the structures and vibrations, from starts that learned potentials proposed, and r²SCAN+rVV10, optB88-vdW and RPBE are single points on those structures. optB88-vdW is close kin to rev-vdW-DF2, so their agreement shows little, and RPBE has no dispersion, so it binds large fragments too weakly. A star marks what is adsorbed. Each fragment is alone in its cell on a clean face, where a film that grows is crowded and rough. Energies are electronic, with no zero-point energy unless they say so. The slab is Cu64, with its lowest 32 atoms held, in a cell of 0.90 nm² by 22.5 Å, with a dipole correction. Its k-mesh is 2×2 shifted for structures and 4×4 shifted for energies, which are extrapolated from a Gaussian smearing of 0.2 eV. Each energy had a search for lower electronic states. rev-vdW-DF2's also tested for a magnet, and the other methods have spin only where it found one. Free molecules and solids were relaxed in rev-vdW-DF2 too, in cells and meshes of their own, and each method has one cutoff for them and the slab. Atoms count as bonded within 1.22 times the sum of their covalent radii plus 0.1 Å, and hollows of different stacking aren't told apart. Wavenumbers are with the slab held still, so by the reduced mass the stretch of a bond to one of its atoms is too low, by up to about half where that atom is much the lighter.", "search": "The learned potential PET-MAD relaxed 112 starts, which were made by docking it at random sites. It then tried 64 changes to the lowest. Another learned potential relaxed 144 more starts. DFT relaxed 5 of the proposed structures.", "known_errors": ["Against 9 binding energies of H, O and small molecules on Ru, Rh and Ir, derived from measurements, the mean absolute error was 0.33 eV (29% of the mean size) in rev-vdW-DF2, 0.49 (43%) in r²SCAN+rVV10, 0.33 (29%) in optB88-vdW and 0.29 (25%) in RPBE. In rev-vdW-DF2, all of them were too strong. RPBE's error is mostly that of NH₃ and two alkanes, which it binds too weakly or not at all. In rev-vdW-DF2, 7 differences between them of over 0.2 eV (0.61 on average) were 25% off, and 100% had the right sign. So rev-vdW-DF2 missed our pass mark (0.2 eV and 25%, with differences under 50% off and 85% right in sign). Trends between faces are barely tested. No measured case had a halogen, a precursor or a large ligand, or was on Mo or a compound.", "A random 75 early fragments were searched again, about three times as hard and from another seed. In rev-vdW-DF2 that found a state over 0.1 eV lower (3% of a mean formation energy) in 6 of them, by at most 0.8 eV. The larger ones among them had had about 50 to 65 starts on PET-MAD, where later ones have 112."], "first_starts_that_became_something_else_on_PET-MAD": {"CH2CHCHO* + H*": 12, "cyclo[CH(CH2)CH2O]*": 2}, "formation_energy_eV": {"reaction": "3 CH4(g) + H2O(g) → CH2CHCH2O* + 4.5 H2(g)", "rev-vdW-DF2": 3.39, "r²SCAN+rVV10": 3.43, "optB88-vdW": 3.25, "RPBE": 4.87, "range": "1.62 eV, 43% of their mean size (0.18 eV without RPBE)", "signs": "agree"}, "in_rev-vdW-DF2": {"bonded": "O to 3 Cu", "bonds_to_the_slab_Å": {"O9–Cu(s)": [2.01, 2.02, 2.12]}, "own_bonds_Å": {"C1–H2": 1.09, "C1–H3": 1.09, "C1–C4": 1.36, "C4–H5": 1.1, "C4–C6": 1.5, "C6–H7": 1.1, "C6–H8": 1.1, "C6–O9": 1.44}, "bader_charge_e": -0.56, "bader_charges_e": {"C1": -0.1, "H2": 0.05, "H3": 0.04, "C4": -0.06, "H5": 0.04, "C6": 0.49, "H7": 0.01, "H8": 0.02, "O9": -1.05}, "work_function_eV": {"clean": 5.02, "with_it": 4.2}, "d_band_centre_of_the_bonded_atoms_when_clean_eV": -2.44, "largest_move_of_a_slab_atom_Å": 0.16, "wavenumbers_cm-1": "65 69 109 147 228 270 301 400 442 690 891 894 915 924 952 1119 1205 1255 1301 1385 1443 1556 2913 2954 3023 3033 3115", "poses_and_their_eV_above_it_on_the_structures_mesh": [["O to 3 Cu", 0.0], ["O to 3 Cu", 0.03], ["C to 1 Cu; O to 3 Cu", 0.05], ["C to 1 Cu; O to 3 Cu", 0.08]], "structure_Å": "C1 0.00 0.00 2.52; H2 1.07 -0.21 2.55; H3 -0.67 -0.86 2.63; C4 -0.48 1.27 2.56; H5 0.22 2.11 2.55; C6 -1.94 1.60 2.64; H7 -2.51 0.75 3.05; H8 -2.10 2.48 3.29; O9 -2.45 1.90 1.33; Cu(s) -2.61 0.42 -0.02; Cu(s) -3.93 2.76 0.07; Cu(s) -1.24 2.80 -0.02"}, "run_times": ["a search for a fragment's poses with the learned potential PET-MAD (73 atoms): 531 s on 16 vCPUs (AMD EPYC).", "relaxations with a learned potential, and not DFT (73 atoms): 29 s on one shared H100.", "rev-vdW-DF2 relaxation of a slab, 6 runs (64 to 73 atoms): 33 to 634 s each on 16 vCPUs (AMD EPYC, Intel Xeon).", "rev-vdW-DF2 single point on a slab, with a search for lower electronic states, 4 runs (64 to 73 atoms): 61 to 695 s each on 16 vCPUs (AMD EPYC, Intel Xeon).", "r²SCAN+rVV10 single point on a slab, with a search for lower electronic states, 2 runs (64 to 73 atoms): 156 to 336 s each on 16 vCPUs (AMD EPYC, Intel Xeon).", "optB88-vdW single point on a slab, with a search for lower electronic states, 2 runs (64 to 73 atoms): 51 to 69 s each on 16 vCPUs (AMD EPYC).", "RPBE single point on a slab, with a search for lower electronic states, 2 runs (64 to 73 atoms): 42 to 52 s each on 16 vCPUs (AMD EPYC).", "rev-vdW-DF2 force constants of an adsorbate by finite differences in the DFT code, 2 runs (73 atoms): 569 to 1,285 s each on 16 vCPUs (Intel Xeon)."]}